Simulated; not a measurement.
{"formula": "GdWO4Cl", "space_group": "C2/m", "property": "dielectric response", "method": {"name": "r²SCAN finite displacements for the vibrations and the Born charges, by forces and Berry phases, and HSE06 perturbation theory for the electronic permittivity, at 0 K, in its magnetic order", "program": "dft", "known_error": "In our tests of this method on magnetic insulators in which HSE06 gave a value, most of them with a U, the electronic permittivity was typically 5% from the measured one (12 crystals, whose mean errors reached 10%), and the static one typically 7% (15, many measured at room temperature, whose mean errors reached 21%)."}, "notes": ["Perturbation theory here doesn't take r²SCAN with spin, so the electronic permittivity is HSE06's, on the same structure.", "The indices and the reflectance, at normal incidence, hold well below the gap and above the vibrations, and the polarisability is by Clausius and Mossotti's relation. A single permittivity is a mean over directions, and the single index and the reflectance follow from the mean electronic permittivity. The principal indices are listed lowest first, and the birefringence is their spread.", "Tensors have x along a and y in the plane of a and b, and a Born tensor is that of the atom at its site's listed position, with a row for each direction of the field. An element's sites are numbered in the structure's order.", "The listed frequencies are harmonic, at Γ and transverse, with each degenerate set given once. Stability away from Γ wasn't calculated.", "The values leave out spin–orbit coupling.", "The remaining notes are on the crystal's structure and ground state.", "In a wide-gap oxide of Ti, V, Nb, Ta, Mo or W, the gap in r²SCAN is typically 0 to 15% below the measured edge of absorption, by our tests.", "r²SCAN can choose the wrong magnetic order, or give one to a crystal that really has none."], "caution": "The crystal's structure or ground state is in some doubt; see the notes after the results.", "values": {"static_permittivity": 8.6, "electronic_permittivity": 3.26, "ionic_permittivity": 5.34, "refractive_index": 1.81, "principal_refractive_indices": [1.748, 1.82, 1.846], "birefringence": 0.098, "reflectance_below_the_gap": 0.082, "electronic_polarisability_Å3_per_formula_unit": 12.9, "static_permittivity_tensor": [[9.29, 0, 0.06], [0, 8.29, 0], [0.06, 0, 8.22]], "electronic_permittivity_tensor": [[3.39, 0, 0.04], [0, 3.06, 0], [0.04, 0, 3.33]], "born_charges_e": [{"site": "Gd", "mean": 4.54, "tensor": [[4.83, 0, 0.12], [0, 4.31, 0], [0.1, 0, 4.46]]}, {"site": "W", "mean": 4.35, "tensor": [[4.43, 0, 0.12], [0, 3.94, 0], [-0.05, 0, 4.67]]}, {"site": "O1", "mean": -1.85, "tensor": [[-0.72, 0, -0.29], [0, -0.66, 0], [-0.28, 0, -4.17]]}, {"site": "O2", "mean": -1.87, "tensor": [[-3.81, 0, -0.91], [0, -0.67, 0], [-0.71, 0, -1.14]]}, {"site": "O3", "mean": -1.98, "tensor": [[-1.53, 0.84, 0.58], [0.85, -3.09, -0.78], [0.62, -0.58, -1.32]]}, {"site": "Cl", "mean": -1.2, "tensor": [[-1.67, 0, -0.21], [0, -0.74, 0], [-0.31, 0, -1.2]]}], "infrared_active_frequencies_cm-1": [66, 122, 125, 138, 143, 177, 207, 216, 216, 264, 277, 328, 332, 383, 781, 822, 901, 988], "permittivity_that_each_adds": [0.34, 0.42, 0.24, 0.63, 1.08, 0.86, 0.48, 0.13, 0.02, 0.09, 0.14, 0.04, 0.01, 0.08, 0.3, 0.24, 0.23, 0.01], "other_optical_frequencies_cm-1": [49, 73, 83, 97, 107, 109, 146, 152, 180, 200, 207, 227, 297, 304, 330, 359, 379, 821, 833, 858, 996], "highest_polar_longitudinal_frequency_cm-1": 1003}, "structure": {"cell": {"a": 10.356, "b": 7.347, "c": 6.916, "beta": 107.36}, "sites": [["Gd", "4i", 0.2227, 0, 0.1154], ["W", "4i", 0.3632, 0, 0.7338], ["O", "4i", 0.2968, 0, 0.4686], ["O", "4i", 0.4582, 0, 0.1968], ["O", "8j", 0.1987, 0.3114, 0.155], ["Cl", "4i", 0.0106, 0, 0.764]], "relaxed_in": "r²SCAN", "starting_structure": "a calculated one from the Materials Project"}, "ground_state": {"method": "r²SCAN", "program": "dft", "energy_above_hull_meV_per_atom": 0, "magnetic_order": "antiferromagnetic", "kind_of_order_is_decided_in_this_method": false}, "notes_on_the_results": {"notes": ["Of the 5.34 that the ions add to the mean permittivity, 1.08 comes from the vibration at 143 cm⁻¹ (kinetic energy 59% Gd and 30% W), 0.86 from that at 177 cm⁻¹ (50% Cl, 36% Gd and 10% O) and 0.63 from that at 138 cm⁻¹ (45% Gd, 32% O and 17% W). The lowest vibration that adds 0.1 or more is at 66 cm⁻¹ (70% Cl, 18% O and 12% W), and adds 0.34. The polar vibrations' mean frequency, weighted by what each adds and taken over inverse squares, is 144 cm⁻¹.", "The lowest optical vibration's kinetic energy is 78% Cl, and the highest one's 100% O.", "The structure's symmetry forbids piezoelectricity.", "For comparison, the crystal was relaxed again and calculated wholly in PBEsol, with a U of 6.2 eV on W. Its volume there is 1.4% smaller. Its gap on the k-mesh is then 2.81 eV. That gives a mean electronic permittivity of 3.73 and a static one of 9.57, with the lowest vibration at 45 cm⁻¹. That relaxation, and any run in PBEsol with phonons or Berry phases, count in this record's times, but not in its values.", "The remaining notes are on the crystal's structure and ground state.", "The magnetic order is undecided, since the lowest states are too close to rank with confidence.", "The gap depends on the order: in r²SCAN and on the same k-points, another state, with a net moment of 7.0 μB per formula unit, has a gap that is 0.07 eV narrower."]}, "run_times": {"this_property": ["r²SCAN finite-difference Γ-point phonons with their ground state (14 atoms, 45 k-points, spin-polarised): 6.5 min on 16 vCPUs (AMD EPYC).", "r²SCAN single point with Berry-phase polarisation, 11 runs (14 atoms, 4×4×4 k-mesh, spin-polarised): 37 to 45 s each on 4 vCPUs (AMD EPYC), summing to 7.6 min.", "r²SCAN single point with Berry-phase polarisation, 16 runs (14 atoms, 4×4×4 k-mesh, spin-polarised): 12 to 19 s each on 16 vCPUs (AMD EPYC), summing to 4.3 min.", "HSE06 single point (14 atoms, 12 k-points, spin-polarised): 28 s on 16 vCPUs (AMD EPYC).", "HSE06 DFPT permittivity and Born charges with their ground state (14 atoms, 12 k-points, further k-points of its own for the field's response, spin-polarised): 6.3 min on 16 vCPUs (AMD EPYC).", "PBEsol+U single point (14 atoms, 45 k-points, spin-polarised): 19 s on 4 vCPUs (AMD EPYC).", "PBEsol+U single point (14 atoms, 180 k-points, spin-polarised): 16 s on 16 vCPUs (AMD EPYC).", "PBEsol+U relaxation (14 atoms, 45 k-points, spin-polarised, 6 steps): 14 s on 16 vCPUs (AMD EPYC).", "PBEsol+U single point with band energies, 2 runs (14 atoms, 180 k-points, spin-polarised): 27 s (bands at 63 k-points) and 33 s (bands at 106 k-points) on 16 vCPUs (AMD EPYC).", "PBEsol+U DFPT Γ-point phonons, permittivity and Born charges with their ground state (14 atoms, 60 k-points, further k-points of its own for the field's response, spin-polarised): 89 s on 16 vCPUs (AMD EPYC).", "Together these used 6.0 vCPU-hours."]}}